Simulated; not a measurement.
{"case": "N in place of C at the interface of TiC(111) on 4H-SiC(000-1)", "method": "The results below are calculated by density functional theory, and not measured. Each follows the name of its functional. The learned potential PET-MAD relaxed 81 starting structures. From its lowest and displacements of the best, r²SCAN in our DFT code (PAW, 500 eV, Gaussian smearing of 0.1 eV) relaxed 11 to 0.02 eV/Å on a shifted 4×4 k-mesh, and gave the listed sites' values on 8×8. The slab has a dipole correction. Its two ends are held, at the distance that PET-MAD's relaxation or else the clean cell gave, unless r²SCAN's stress across it was over 0.3 GPa and so reset that. HSE06, also in our DFT code, ran on the whole cell at r²SCAN's structures. Its value is its difference from r²SCAN on 5×5, added to r²SCAN's. Taking that on 4×4 instead moves the energies and shifts that are given by up to 0.04 eV. For 4 of HSE06's sites our DFT code warned that a state with a gap or unpaired electrons might lie lower, which wasn't pursued. Band edges are the bulk crystal's in the same functional, placed in the cell by the potential at its atoms. For the lower density, only each region's lowest site, and any undistorted rival of a distorted one, were relaxed again by r²SCAN in a wider cell, with spin where they had it and values on 3×3. The meshes leave a change of under about 0.03 eV between the densities unresolved. A site has spin only where a moment is given. Nothing has spin–orbit coupling.", "check_against_measurements": "Too few measurements were found to check this method on compounds: r²SCAN missed 5 measured shifts of the barrier, all but one by hydrogen at an unknown density, by 0.06 eV (root mean square), against 0.14 eV for guessing no change. At contacts on Si and Ge the same method failed its checks of both segregation energies and shifts. No measurement tested a segregation or partition energy at a contact on a compound, which site is lowest, the barriers themselves, or any value in HSE06 or at the lower density.", "numerical_checks": "In 24 cases at contacts, r²SCAN single points in VASP came within 0.08 eV of our DFT code's for one segregation energy each and any shift, and a finer k-mesh moved those by up to 0.04 eV. A longer search found no lower site for that energy but for a form of Se in Si that only a dense sheet can take. A slab thinner by a fifth moved four dopants' energies at one contact by up to 0.07 eV from the semiconductor's interior and 0.13 eV from the metal's.", "limits": "This is one ordered interface at 0 K, with one dopant atom in each cell. It has no steps, dislocations, vacancies, clusters or second phases, which can dominate a real sample, and nothing tests whether so much of the dopant would dissolve.", "interface": "Calculated figures here are r²SCAN's, unless another method is named. TiC (rock salt, space group Fm-3m, with a = 4.33 Å before straining) is laid with its (111) face on 4H-SiC(000-1), and its [−1 0 1] direction along the semiconductor's [1 1 −2 0]. The semiconductor has r²SCAN's own lattice, and the contact is strained to fit it, by +0.6% both along that direction and across it. That leaves it under a mean tension of 2.2 GPa, which a relaxed film lacks. That stress lowers a dopant's energy inside the contact by about 0.07 eV for each 5 Å³ that it adds, and does the opposite for one that shrinks the crystal. This orientation was picked because it fits a small cell, and needn't be the one in which a real film grows. The 4H-SiC ends in a plane of 4 C. The next plane has 4 Ti, and the one over it 4 C. The bonds from the semiconductor to the contact, up to 1.2 times the sum of the covalent radii, are 12 C–Ti of 2.45 Å and 12 Si–Ti of 2.94 Å. The slab has 23 Å of the semiconductor under 16 Å of the contact. The contact's far face is held on the strained crystal's sites, and is bare. Hydrogen closes every bond of the semiconductor's far face. A thick or doped crystal would screen the semiconductor's polarisation, but this slab doesn't, so an electron's energy rises by 0.025 eV for each Å of depth. The learned potential PET-MAD searched over where the contact begins and how the two lie, and r²SCAN relaxed 3 of its lowest structures. The lowest of those was taken, with chemical potentials in the middle of their range. Short anneals with that potential then found no lower arrangement of the same atoms. The search may have missed a lower structure, and kept only abrupt ones, so any mixing or further reaction of the two crystals is left out. The structure wasn't compared with a measured one.", "definitions": "The segregation energy is that of the cell with N on the lowest site found at the interface, less that with it on the lowest found in one side's interior, both in place of C. It is negative where the dopant prefers the interface, which reaches from about 3.6 Å under the boundary to 3.9 Å over it. The boundary is the height at which 4H-SiC, below, meets TiC. The energies in sites count from that lowest site at the interface. Every cell is neutral and has one dopant, so in an interior too the dopants form a sheet. Its carriers can pass to the other side, 1 to 2 nm away, so that reference isn't a bulk crystal's at a set Fermi level. The shift is the doped cell's barrier for electrons less the clean cell's, from the electrostatic potential at the deep atoms of each side, so that it includes any band bending in the first 1 to 2 nm. The barrier for holes changes by as much the other way. A barrier lies between the Fermi level and a band edge of bulk 4H-SiC, and is negative where the Fermi level is in that band. It wasn't tried in place of Si or Ti or as an interstitial, where it may lie lower.", "warnings": ["Some of these results are doubtful; see the notes after them."], "dopant_density_in_1e14_per_cm2": 3.05, "segregation_energy_eV": {"from the interior of 4H-SiC": {"r2SCAN": -1.92, "HSE06": -1.83}, "from the interior of TiC": {"r2SCAN": 0.58, "HSE06": 0.7}}, "electron_barrier_shift_eV": {"r2SCAN": 0.03, "HSE06": 0.04}, "lowest_site_at_the_interface": {"relaxed_in": "r2SCAN", "place": "the second atomic layer of TiC", "sort": "in place of C", "height_over_the_boundary_A": 1.9, "neighbours": "6 Ti at 2.08 to 2.21 Å", "replaces_atom": 56}, "partition_energy_eV": {"inside TiC less inside 4H-SiC": {"r2SCAN": -2.5, "HSE06": -2.52}}, "barriers_eV": {"r2SCAN": {"clean": {"for electrons": 0.42, "for holes": 2.18}, "doped": {"for electrons": 0.45, "for holes": 2.15}}, "HSE06": {"clean": {"for electrons": 0.42, "for holes": 2.72}, "doped": {"for electrons": 0.46, "for holes": 2.68}}}, "at_a_lower_density_in_r2SCAN": {"dopant_density_in_1e14_per_cm2": 0.76, "segregation_energy_eV": {"from the interior of 4H-SiC": -1.73, "from the interior of TiC": 0.62}, "electron_barrier_shift_eV": 0.0, "neighbours_at_the_interface": "6 Ti at 2.07 to 2.22 Å"}, "sites": [{"relaxed_in": "r2SCAN", "place": "the interior of 4H-SiC", "sort": "in place of C", "height_over_the_boundary_A": -13.5, "neighbours": "4 Si at 1.91 to 1.93 Å", "replaces_atom": 37, "counts_as_the_interface": false, "energy_eV": {"r2SCAN": 1.97}, "raises_the_upper_ends_levels_against_the_lowers_by_eV": {"r2SCAN": 1.01}}, {"relaxed_in": "r2SCAN", "place": "the interior of 4H-SiC", "sort": "in place of C", "height_over_the_boundary_A": -10.9, "neighbours": "4 Si at 1.90 to 1.93 Å", "replaces_atom": 48, "counts_as_the_interface": false, "energy_eV": {"r2SCAN": 1.92, "HSE06": 1.83}, "raises_the_upper_ends_levels_against_the_lowers_by_eV": {"r2SCAN": 0.96}}, {"relaxed_in": "r2SCAN", "place": "the fifth atomic layer of 4H-SiC", "sort": "in place of C", "height_over_the_boundary_A": -5.9, "neighbours": "4 Si at 1.92 to 1.93 Å", "replaces_atom": 54, "counts_as_the_interface": false, "energy_eV": {"r2SCAN": 1.84}, "raises_the_upper_ends_levels_against_the_lowers_by_eV": {"r2SCAN": 0.82}}, {"relaxed_in": "r2SCAN", "place": "the third atomic layer of 4H-SiC", "sort": "in place of C", "height_over_the_boundary_A": -3.4, "neighbours": "4 Si at 1.90 to 1.99 Å", "replaces_atom": 52, "counts_as_the_interface": true, "energy_eV": {"r2SCAN": 1.64, "HSE06": 1.59}, "electron_barrier_shift_eV": {"r2SCAN": -0.7, "HSE06": -0.64}}, {"relaxed_in": "r2SCAN", "place": "the first atomic layer of 4H-SiC", "sort": "in place of C", "height_over_the_boundary_A": -1.0, "neighbours": "3 Si at 1.88 Å and 3 Ti at 2.62 to 2.63 Å", "replaces_atom": 50, "counts_as_the_interface": true, "energy_eV": {"r2SCAN": 1.48}, "electron_barrier_shift_eV": {"r2SCAN": -0.25}}, {"relaxed_in": "r2SCAN", "place": "the second atomic layer of TiC", "sort": "in place of C", "height_over_the_boundary_A": 1.9, "neighbours": "6 Ti at 2.08 to 2.21 Å", "replaces_atom": 56, "counts_as_the_interface": true, "energy_eV": {"r2SCAN": 0.0, "HSE06": 0.0}, "electron_barrier_shift_eV": {"r2SCAN": 0.03, "HSE06": 0.04}}, {"relaxed_in": "r2SCAN", "place": "the interior of TiC", "sort": "in place of C", "height_over_the_boundary_A": 9.4, "neighbours": "6 Ti at 2.16 to 2.19 Å", "replaces_atom": 113, "counts_as_the_interface": false, "energy_eV": {"r2SCAN": -0.58, "HSE06": -0.7}}], "change_in_an_electrons_potential_energy": {"about": "In r²SCAN, with the dopant on that lowest site: the median over the other atoms in slices of 4 Å, against the deep atoms of 4H-SiC.", "height_over_the_boundary_A": [-24, -22, -18, -15, -10, -5, -2, 2, 6, 10, 14, 17], "eV": [0.0, 0.0, 0.0, 0.0, 0.0, 0.0, 0.0, -0.13, -0.03, -0.02, -0.03, -0.03]}, "structures": {"about": "Cartesian positions in Å, both relaxed in r²SCAN. The doped one has the lowest site at the interface, and began from PET-MAD's relaxed structure. Atoms count from 1.", "cell": [[6.1552, 0.0, 0.0], [3.0776, 5.3306, 0.0], [0.0, 0.0, 55.5442]], "boundary_z": 32.15, "held_atoms": [6, 7, 14, 15, 22, 23, 30, 31, 33, 34, 35, 36, 118, 119, 125, 126, 132, 133, 139, 140], "clean": ["Si 9.221 5.322 15.537", "C 9.221 5.321 13.645", "Si 4.604 0.879 13.018", "C 4.604 0.879 11.133", "Si 3.065 1.767 10.498", "C 3.064 1.767 8.605", "Si 4.603 0.878 7.989", "C 4.605 0.880 16.171", "Si 7.683 2.657 15.537", "C 7.682 2.656 13.645", "Si 6.143 3.545 13.018", "C 6.142 3.544 11.133", "Si 4.604 4.432 10.498", "C 4.603 4.432 8.604", "Si 6.142 3.543 7.989", "C 6.144 3.545 16.171", "Si 6.144 5.322 15.537", "C 6.143 5.321 13.645", "Si 1.527 0.879 13.018", "C 1.526 0.879 11.133", "Si 6.142 1.767 10.498", "C 6.142 1.767 8.605", "Si 1.525 0.878 7.989", "C 1.528 0.880 16.171", "Si 4.605 2.657 15.537", "C 4.604 2.656 13.645", "Si 3.065 3.545 13.018", "C 3.065 3.544 11.133", "Si 7.681 4.432 10.498", "C 7.681 4.432 8.604", "Si 3.064 3.543 7.989", "C 3.066 3.545 16.171", "H 4.603 0.879 6.500", "H 6.142 3.544 6.500", "H 1.525 0.878 6.500", "H 3.064 3.544 6.500", "C 3.067 1.769 18.684", "Si 4.606 0.880 18.057", "C 4.606 4.434 18.684", "Si 6.145 3.545 18.056", "C 6.145 1.769 18.684", "Si 1.528 0.880 18.056", "C 7.683 4.434 18.684", "Si 3.067 3.545 18.057", "Si 9.224 5.324 25.614", "C 9.223 5.323 23.723", "Si 4.607 0.881 23.095", "C 4.606 0.881 21.210", "Si 3.068 1.769 20.576", "C 4.610 0.883 31.307", "Si 3.072 1.772 30.651", "C 3.070 1.770 28.759", "Si 4.608 0.882 28.135", "C 4.608 0.882 26.249", "Ti 7.701 2.667 32.985", "C 3.080 1.777 34.070", "Ti 6.160 3.555 35.390", "C 7.698 2.666 36.597", "Ti 4.620 4.443 37.843", "Si 7.685 2.658 25.614", "C 7.685 2.658 23.723", "Si 6.146 3.546 23.095", "C 6.145 3.546 21.210", "Si 4.606 4.434 20.576", "C 6.149 3.548 31.307", "Si 4.611 4.437 30.651", "C 4.608 4.436 28.759", "Si 6.147 3.547 28.135", "C 6.147 3.547 26.249", "Ti 9.239 5.333 32.985", "C 4.619 4.442 34.070", "Ti 4.621 0.890 35.390", "C 9.237 5.331 36.598", "Ti 3.081 1.778 37.843", "Si 6.146 5.324 25.614", "C 6.146 5.323 23.723", "Si 1.529 0.881 23.095", "C 1.529 0.881 21.210", "Si 6.145 1.769 20.576", "C 1.532 0.883 31.308", "Si 6.150 1.772 30.651", "C 6.147 1.770 28.759", "Si 1.531 0.882 28.135", "C 1.530 0.882 26.249", "Ti 4.623 2.668 32.985", "C 6.158 1.777 34.070", "Ti 3.082 3.555 35.390", "C 4.620 2.666 36.597", "Ti 7.697 4.443 37.843", "Si 4.608 2.658 25.614", "C 4.607 2.658 23.723", "Si 3.068 3.546 23.095", "C 3.068 3.546 21.210", "Si 7.684 4.434 20.576", "C 3.071 3.548 31.308", "Si 7.689 4.437 30.651", "C 7.686 4.436 28.759", "Si 3.070 3.547 28.135", "C 3.069 3.547 26.249", "Ti 6.162 5.333 32.985", "C 7.697 4.442 34.070", "Ti 1.543 0.890 35.390", "C 6.159 5.331 36.597", "Ti 6.159 1.778 37.843", "C 1.540 0.888 39.093", "Ti 4.616 2.664 40.321", "C 3.079 3.554 39.093", "Ti 6.155 5.329 40.321", "C 4.618 0.888 39.093", "Ti 7.694 2.664 40.321", "C 6.157 3.554 39.093", "Ti 9.232 5.329 40.321", "C 6.152 1.774 41.585", "Ti 3.070 3.548 42.807", "C 4.608 2.660 44.081", "Ti 7.678 4.432 45.299", "C 3.065 3.546 46.578", "Ti 6.136 5.319 47.799", "C 7.675 4.431 49.044", "C 7.691 4.440 41.585", "Ti 1.531 0.883 42.807", "C 6.147 5.325 44.081", "Ti 6.139 1.767 45.299", "C 1.526 0.881 46.578", "Ti 4.597 2.654 47.799", "C 6.136 1.766 49.044", "C 3.075 1.774 41.585", "Ti 6.147 3.548 42.807", "C 7.685 2.660 44.081", "Ti 4.600 4.432 45.299", "C 6.142 3.546 46.578", "Ti 9.214 5.319 47.799", "C 4.597 4.431 49.044", "C 4.614 4.440 41.585", "Ti 4.608 0.883 42.807", "C 9.224 5.325 44.081", "Ti 3.061 1.767 45.299", "C 4.604 0.881 46.577", "Ti 7.675 2.654 47.799", "C 3.059 1.766 49.044"], "doped": ["Si 9.225 5.325 15.564", "C 9.223 5.324 13.674", "Si 4.607 0.881 13.046", "C 4.605 0.880 11.162", "Si 3.066 1.768 10.527", "C 3.064 1.767 8.635", "Si 4.603 0.878 8.020", "C 4.609 0.883 16.199", "Si 7.686 2.660 15.564", "C 7.685 2.658 13.674", "Si 6.146 3.547 13.046", "C 6.144 3.545 11.162", "Si 4.605 4.434 10.527", "C 4.603 4.432 8.635", "Si 6.142 3.544 8.019", "C 6.148 3.548 16.199", "Si 6.148 5.325 15.564", "C 6.146 5.324 13.674", "Si 1.529 0.881 13.046", "C 1.528 0.880 11.162", "Si 6.144 1.768 10.527", "C 6.142 1.767 8.635", "Si 1.525 0.878 8.019", "C 1.531 0.883 16.199", "Si 4.609 2.660 15.564", "C 4.607 2.658 13.674", "Si 3.068 3.547 13.046", "C 3.066 3.545 11.162", "Si 7.683 4.434 10.527", "C 7.681 4.432 8.635", "Si 3.064 3.543 8.020", "C 3.070 3.548 16.199", "H 4.603 0.879 6.531", "H 6.142 3.544 6.531", "H 1.525 0.879 6.531", "H 3.064 3.544 6.530", "C 3.072 1.773 18.710", "Si 4.611 0.884 18.083", "C 4.611 4.438 18.710", "Si 6.149 3.550 18.083", "C 6.150 1.773 18.710", "Si 1.533 0.884 18.083", "C 7.689 4.438 18.710", "Si 3.072 3.550 18.083", "Si 9.232 5.330 25.637", "C 9.231 5.329 23.746", "Si 4.614 0.887 23.120", "C 4.613 0.886 21.235", "Si 3.074 1.774 20.601", "C 4.613 0.890 31.328", "Si 3.078 1.777 30.665", "C 3.078 1.777 28.776", "Si 4.617 0.888 28.156", "C 4.616 0.888 26.272", "Ti 7.686 2.668 33.011", "N 3.079 1.778 34.080", "Ti 6.157 3.555 35.398", "C 7.697 2.664 36.603", "Ti 4.615 4.444 37.848", "Si 7.693 2.665 25.638", "C 7.692 2.664 23.747", "Si 6.153 3.552 23.120", "C 6.151 3.551 21.235", "Si 4.612 4.439 20.601", "C 6.156 3.554 31.334", "Si 4.618 4.442 30.675", "C 4.617 4.443 28.782", "Si 6.156 3.554 28.157", "C 6.154 3.553 26.272", "Ti 9.233 5.331 33.000", "C 4.614 4.443 34.092", "Ti 4.618 0.889 35.394", "C 9.233 5.331 36.606", "Ti 3.078 1.778 37.850", "Si 6.154 5.330 25.638", "C 6.153 5.329 23.747", "Si 1.536 0.887 23.120", "C 1.535 0.886 21.235", "Si 6.151 1.774 20.601", "C 1.542 0.890 31.328", "Si 6.155 1.778 30.675", "C 6.156 1.777 28.782", "Si 1.539 0.888 28.156", "C 1.538 0.888 26.272", "Ti 4.621 2.669 33.015", "C 6.154 1.775 34.092", "Ti 3.078 3.556 35.394", "C 4.614 2.664 36.604", "Ti 7.697 4.444 37.849", "Si 4.615 2.665 25.638", "C 4.614 2.664 23.747", "Si 3.075 3.552 23.120", "C 3.074 3.551 21.235", "Si 7.690 4.439 20.601", "C 3.077 3.550 31.328", "Si 7.693 4.442 30.674", "C 7.695 4.443 28.781", "Si 3.078 3.554 28.156", "C 3.077 3.554 26.272", "Ti 6.153 5.324 33.011", "C 7.695 4.443 34.091", "Ti 1.539 0.889 35.393", "C 6.155 5.335 36.603", "Ti 6.156 1.775 37.848", "C 1.537 0.888 39.098", "Ti 4.615 2.665 40.327", "C 3.076 3.554 39.098", "Ti 6.153 5.330 40.327", "C 4.616 0.888 39.098", "Ti 7.692 2.665 40.327", "C 6.154 3.554 39.097", "Ti 9.231 5.330 40.329", "C 6.151 1.775 41.589", "Ti 3.069 3.549 42.813", "C 4.607 2.660 44.083", "Ti 7.678 4.433 45.302", "C 3.064 3.546 46.578", "Ti 6.136 5.320 47.799", "C 7.675 4.431 49.044", "C 7.689 4.440 41.590", "Ti 1.531 0.884 42.813", "C 6.146 5.326 44.083", "Ti 6.140 1.768 45.302", "C 1.525 0.881 46.579", "Ti 4.597 2.654 47.799", "C 6.136 1.766 49.044", "C 3.073 1.775 41.590", "Ti 6.147 3.549 42.813", "C 7.685 2.660 44.083", "Ti 4.601 4.433 45.302", "C 6.142 3.546 46.579", "Ti 9.214 5.320 47.799", "C 4.597 4.431 49.044", "C 4.612 4.440 41.589", "Ti 4.608 0.884 42.813", "C 9.224 5.326 44.084", "Ti 3.062 1.768 45.302", "C 4.603 0.881 46.578", "Ti 7.675 2.654 47.799", "C 3.059 1.766 49.044"]}, "notes_on_the_results": {"warnings": ["On some of the other sites r²SCAN's Fermi level reaches a band edge, which limits their shifts.", "The clean cell has a built-in field, so its band edges are followed to the boundary, and in r²SCAN its barriers change by 0.02 eV for each Å by which that is placed differently.", "In r²SCAN the segregation energy from 4H-SiC changes by +0.19 eV at the lower density, so the main value isn't a lone dopant's.", "In r²SCAN N lies lower inside TiC than on any site that was found at the interface."]}, "run_times": ["r²SCAN relaxation in our DFT code, 12 runs (140 atoms): 181 to 451 s each on 16 vCPUs (AMD EPYC).", "search of the dopant's sites with the learned potential PET-MAD (140 atoms): 232 s on 16 vCPUs (AMD EPYC).", "r²SCAN single point in our DFT code, 22 runs (140 atoms): 85 to 1,049 s each on 16 vCPUs (AMD EPYC, Intel Xeon).", "HSE06 single point in our DFT code, 10 runs (140 atoms): 245 to 545 s each on 32 vCPUs (AMD EPYC).", "r²SCAN relaxation in our DFT code, 4 runs (560 atoms): 181 to 932 s each on 32 vCPUs (AMD EPYC).", "r²SCAN single point in our DFT code, 4 runs (560 atoms): 313 to 915 s each on 32 vCPUs (AMD EPYC).", "r²SCAN band edges of a bulk crystal in our DFT code, 2 runs (8 atoms): 7 s each on 16 vCPUs (AMD EPYC).", "HSE06 band edges of a bulk crystal in our DFT code (8 atoms): 13 s on 16 vCPUs (AMD EPYC)."]}